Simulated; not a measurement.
{"formula": "LaMgCuIn", "space_group": "F-43m", "property": "optical response and colour of a metal", "method": {"name": "r²SCAN", "program": "dft", "known_error": "In our tests on 21 metals, its reflectance near 633 nm missed the measured one by 4 percentage points in the median, but by 19 to 28 in copper, TiN and AuAl₂, and in an earlier test by 38 in VN."}, "notes": ["The spectrum is that of independent particles, without local fields or spin–orbit coupling. The free electrons' damping isn't calculated, but taken as 0.1 eV. The transitions between bands are smeared by 0.1 eV, and their lifetimes, which would smooth peaks and dips, are left out.", "A reflectance is a flat surface's at normal incidence, and the colour is that of its mirror reflection in daylight. They and ε are means over polarisations. The film is free-standing and has that mean ε, and the sunlight is AM1.5G. The sphere is far smaller than the wavelength, and a value for a range is a mean over photon energy. The dip is the lowest clear local minimum from 390 to 750 nm, and its place is only rough.", "r²SCAN puts the filled d bands of Cu too high, so any transitions from them begin too low, in a true metal by some tenths of an eV. r²SCAN misplaces the f levels of La, so the transitions from or to them are unreliable.", "The lowest plasmon is taken as the first energy at which ε₁ rises through zero with an ε₂ under 2, or under 5 if that zero is sharp. The strongest peak of energy loss can lie far higher. Over 8 eV ε₁ often grazes zero, so the plasmon can be many eV wide, and another zero could have counted. Its energy hasn't been tested against measurement."], "values": {"unscreened_plasma_energy_of_free_electrons_eV": 4.75, "lowest_plasmon_eV": 11.7, "interband_onset_eV": 0.32, "reflectance_percent": {"450 nm": 53, "550 nm": 56, "633 nm": 60, "650 nm": 61}, "permittivity_at_633_nm": {"ε1": -5.8, "ε2": 21}, "dip_in_reflectance": {"wavelength_nm": 480, "reflectance_percent": 51}, "interband_ε2": {"0.5 eV": 7.0, "0.75 eV": 15, "1 eV": 25, "1.25 eV": 26, "1.5 eV": 29, "2 eV": 20, "3 eV": 14, "5 eV": 7.3}, "plasmonic_quality_−ε1/ε2_at_633_nm": 0.28, "colour_CIELAB": {"L*": 80, "a*": 3, "b*": 3, "C*": 4}, "sunlight_absorbed_by_an_opaque_piece_percent": 42, "daylight_through_a_10_nm_film_percent": 26, "absorption_of_a_small_sphere_in_water_um2_per_um3": {"400 to 700 nm": 16, "700 to 1350 nm": 4.6}, "mean_interband_ε2_from_800_to_2500_nm": 21}, "structure": {"cell": {"a": 7.219}, "sites": [["La", "4a", 0, 0, 0], ["Mg", "4b", 0.5, 0.5, 0.5], ["Cu", "4c", 0.25, 0.25, 0.25], ["In", "4d", 0.75, 0.75, 0.75]], "relaxed_in": "r²SCAN", "starting_structure": "a calculated one from the Alexandria database"}, "ground_state": {"method": "r²SCAN", "program": "dft", "energy_above_hull_meV_per_atom": 138, "magnetic_order": "none"}, "notes_on_the_results": {"notes": ["The mean ε₁ first rises through zero at 0.81 eV, but with an ε₂ of 21 that is too damped to count as a plasmon. The lowest zero that is sharp, or has little loss, is the plasmon at 11.70 eV.", "Up to 8 eV, the mean ε₂ of the transitions between bands has local peaks of 32 at 1.6 eV and 8.8 at 4.2 eV. It first reaches 1 at 0.32 eV. A clear window, in which it stays under 1 just above the plasmon, is looked for only where the plasmon lies under 5 eV.", "Between 0.5 and 5 eV, a small sphere of it in water absorbs with its most prominent peak at 3.76 eV, where its cross-section for each volume is 68 μm² per μm³ and ε is −2.6 + 5.8i. The sphere's plasmon needs ε₁ near −3.5 and a small ε₂."]}, "run_times": {"this_property": ["r²SCAN single point with independent-particle optics (4 atoms, 9×9×9 k-mesh, 66 bands, k·p interpolation between the k-points): 47 s on 4 vCPUs (Intel Xeon)."]}}